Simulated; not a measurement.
{"formula": "Ba2SmMoO6", "space_group": "P-1", "property": "band gap and magnetic moments under pressure", "method": {"name": "r²SCAN+U (U = 2.7 eV on Mo), from cells of slightly less and more volume with the shape and atoms relaxed, at 0 K", "program": "our DFT code", "known_error": "In our tests of r²SCAN on nine mostly stiff crystals without moments, the gap's dE/d ln V was on average 1.0 eV from the measured one and its dE/dP 7 meV per GPa, though a soft crystal's error per GPa can be many times that, and those tests say nothing of a magnet's slopes; none of those tests used our PAW files with 4f in the core."}, "notes": ["The remaining notes are on the crystal's structure and ground state.", "Sm is calculated as trivalent, with its 4f electrons held in the core, so their moment and levels are left out. Its PAW file is pslibrary's, regenerated with an added f projector that was set by agreement with VASP.", "Sm's empty 4f level may really lie below the conduction band, and narrow the gap.", "The gap in r²SCAN+U may be too narrow, but a U on Mo or W can also open a gap in a crystal that is really a metal.", "r²SCAN+U can choose the wrong magnetic order, or give one to a crystal that really has none.", "A U can give moments to a compound with one d electron that really has none, as it does the metal SrVO₃, and VO₂, whose ions really pair.", "With a U, an order of the d orbitals can distort a crystal far more than it really does."], "caution": "Some of these results are doubtful; see the notes after them.", "structure": {"cell": {"a": 5.965, "b": 5.98, "c": 6.001, "alpha": 119.13, "beta": 119.23, "gamma": 91.11}, "sites": [["Ba", "2i", 0.2486, 0.7458, 0.4959], ["Sm", "1a", 0, 0, 0], ["Mo", "1e", 0.5, 0.5, 0], ["O", "2i", 0.2303, 0.698, 0.0009], ["O", "2i", 0.2744, 0.278, 0.5314], ["O", "2i", 0.3008, 0.2298, 0.9818]], "relaxed_in": "r²SCAN+U (U = 2.7 eV on Mo)", "starting_structure": "a calculated one from the Materials Project"}, "values": {"gap_slope_with_pressure_meV_per_GPa": null, "gap_slope_with_log_volume_eV": null, "least_direct_gap_slope_with_log_volume_eV": null, "log_moment_slope_with_log_volume": null, "hydrostatic_bulk_modulus_GPa": null}, "ground_state": {"method": "r²SCAN+U", "program": "our DFT code", "energy_above_hull_meV_per_atom": 0, "band_gap_eV": 0.94, "magnetic_order_without_4f_moments": "antiferromagnetic"}, "notes_on_the_results": {"notes": ["Under pressure the cell has a strain that costs next to nothing, so no slope is given.", "Its elastic constants didn't settle whether the structure is mechanically stable, and these results are for it with its symmetry kept.", "The remaining notes are on the crystal's structure and ground state.", "The crystal's relaxation began in space group I4/m with 10 atoms in the primitive cell, and didn't keep that symmetry."]}, "run_times": {"this_property": ["Our DFT code, r²SCAN+U relaxation in a fixed cell, 7 runs (20 atoms, 120 k-points, spin-polarised): from 34 s (1 step) to 2.3 min (6 steps) on 16 vCPUs (AMD EPYC), summing to 13 min."]}}